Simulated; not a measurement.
{"formula": "ZnMoO4", "space_group": "P-1", "property": "the electronic and static permittivities, Born charges and optical vibrations at Γ", "method": {"name": "the dielectric response, starting from the crystal as relaxed in revPBE+D3", "program": "our DFT code", "run_in": "revPBE+D3", "as_run": ["Our DFT code calculated the response to a field and the vibrations at Γ by perturbation theory in revPBE+D3, for the relaxed crystal."], "by_quantity": ["birefringence: revPBE+D3, of the electrons alone, at long wavelengths; in size", "refractive index: revPBE+D3, of the electrons alone, at long wavelengths"], "in_general": "Perturbation theory gives the electronic permittivity and, except in most magnets, the Born charges. Where it can't take the ground state's functional, another stands in. Harmonic vibrations give the ions' part. Against measurements, r²SCAN's electronic permittivity was typically 5% off (HSE06's 2%), at worst 31% high or 66% low, and the top frequency 3%. Across 120 crystals, r²SCAN's static permittivity was typically 4% off below 20, and 21% above. Our DFT code gives the electrons' response and force constants. A repeat uses VASP. Our own scripts take slopes where runs give only forces or Berry phases, impose symmetry and sum rules, find the modes, and apply Gonze and Lee's formulas."}, "notes": ["Our DFT code calculated the response to a field and the vibrations at Γ by perturbation theory in revPBE+D3, for the relaxed crystal."], "caution": "Some of these results are doubtful; see the notes after them.", "structure": {"cell": {"a": 6.973, "b": 8.392, "c": 9.619, "alpha": 96.84, "beta": 106.43, "gamma": 101.27}, "sites": [["Zn", "2i", 0.0309, 0.109, 0.2866], ["Zn", "2i", 0.2544, 0.6977, 0.9113], ["Zn", "2i", 0.4656, 0.3094, 0.5128], ["Mo", "2i", 0.0241, 0.3, 0.6288], ["Mo", "2i", 0.2957, 0.3993, 0.1557], ["Mo", "2i", 0.4949, 0.0045, 0.243], ["O", "2i", 0.0268, 0.1297, 0.7226], ["O", "2i", 0.052, 0.2614, 0.1399], ["O", "2i", 0.1385, 0.2742, 0.4819], ["O", "2i", 0.1553, 0.4851, 0.7547], ["O", "2i", 0.2327, 0.6962, 0.4549], ["O", "2i", 0.2391, 0.569, 0.0783], ["O", "2i", 0.2669, 0.8654, 0.7596], ["O", "2i", 0.3362, 0.9135, 0.0653], ["O", "2i", 0.3533, 0.1251, 0.3269], ["O", "2i", 0.4346, 0.2994, 0.0616], ["O", "2i", 0.4477, 0.4698, 0.3473], ["O", "2i", 0.4463, 0.1505, 0.6581]], "relaxed_in": "revPBE+D3", "starting_structure": "a measured one from the Crystallography Open Database"}, "values": {"electronic_permittivity": 3.73, "static_permittivity": 9.1, "refractive_index": 1.931, "birefringence": 0.066, "lowest_optical_vibration_at_Γ_in_cm⁻¹": 48, "highest_vibration_at_Γ_without_the_longitudinal_shift_in_cm⁻¹": 966, "highest_vibration_at_Γ_with_the_longitudinal_shift_in_cm⁻¹": 977}, "notes_on_the_results": {"notes": ["Electronic permittivity ε∞, with the ions held: principal values of 3.59, 3.75 and 3.85, with a mean of 3.73. Well below the gap and above the vibrations, the mean gives a refractive index of 1.931, and the birefringence is 0.066.", "Born charges in e, as means over directions, with their range over an element's sites: Zn +2.65 to +3.11, Mo +3.67 to +3.94, O −1.98 to −1.43.", "Static permittivity, with the ions free and the cell held: principal values of 7.89, 8.91 and 10.4, with a mean of 9.08. Of the 5.36 that the ions add to the mean, 0.96 comes from the vibration at 146 cm⁻¹ (kinetic energy 50% Zn, 39% O and 12% Mo) and 0.50 from that at 157 cm⁻¹ (60% Zn and 34% O). The lowest vibration that adds 0.1 or more is at 121 cm⁻¹ (47% O, 37% Zn and 16% Mo), and adds 0.23. The polar vibrations' mean frequency, weighted by what each adds and taken over inverse squares, is 176 cm⁻¹. That leaves out those under 83 cm⁻¹, which together add only 0.08.", "Optical vibrations at Γ, without the longitudinal shift, run from 48 to 966 cm⁻¹, and number 105. The lowest one's kinetic energy is 40% O, 35% Mo and 25% Zn, and the highest one's 89% O and 11% Mo. With the field that a long polar wave brings, the highest frequency in any direction is 977 cm⁻¹."], "on_the_method": {"caveats": ["D3's coefficients change steeply with this crystal's size, which may have given it a false cell, energy, modulus or magnetic order."]}}, "run_times": {"this_calculation": ["Our DFT code, revPBE+D3 DFPT Γ-point phonons, permittivity and Born charges with their ground state (36 atoms, 24 k-points, further k-points of its own for the field's response): 78 s on 16 vCPUs (AMD EPYC)."]}}